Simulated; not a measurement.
{"series": "Ions by the loss of Me from M(O)Me3, in the gas", "what_changes": "the central atom, M", "about": "These values are gathered from the members' own records, and the series may have further members that aren't given here. A pair of members is compared in the methods that have both. The methods disagree on it if two put it in opposite orders, each by more than any stated margin, and it's otherwise too close to tell if one is within that margin. Signs are counted likewise. A percentage is null where the mean size is within the margin. Agreement between methods doesn't show that they're right.", "quantities": [{"quantity": "the threshold at 0 K of dissociative attachment, with the electron on what is lost, in eV", "methods_and_checks": ["A threshold is the least energy that an electron has to bring for the parts at rest, with no barrier or resonance calculated, and a negative one means that the step gives out energy. Single points in PySCF, in a triple-zeta basis with diffuse functions (quadruple zeta for CCSD(T)), on ωB97X-D3(BJ) structures, with a shared spin–orbit shift and, unless the value is vertical, zero-point energy. A member may never have been made. Each ion has the lowest form that any start reached. Other isomers weren't searched for, and may lie lower. Thresholds of attachment aren't checked against measurements."], "members": [{"member": "e⁻ + V(O)Me3 → V(O)Me2 + CH3⁻", "ωB97M-V": 2.28, "PBE0-D3(BJ)": 2.41, "r²SCAN-D4": 2.63, "B2GP-PLYP-D3(BJ)": 2.76, "CCSD(T)": 2.56}, {"member": "e⁻ + Nb(O)Me3 → Nb(O)Me2 + CH3⁻", "ωB97M-V": 3.04, "PBE0-D3(BJ)": 3.11, "r²SCAN-D4": 3.08, "B2GP-PLYP-D3(BJ)": 3.14, "CCSD(T)": 3.07}, {"member": "e⁻ + Ta(O)Me3 → Ta(O)Me2 + CH3⁻", "ωB97M-V": 3.47, "PBE0-D3(BJ)": 3.5, "r²SCAN-D4": 3.46, "B2GP-PLYP-D3(BJ)": 3.54, "CCSD(T)": 3.42}], "agreement": {"margin": 0.05, "all methods": {"on_each_member's_sign": {"agree": 3, "disagree": 0}, "on_each_pair's_order": {"agree": 3, "disagree": 0}}, "PBE0-D3(BJ) against ωB97M-V": {"on_each_member's_sign": {"agree": 3, "disagree": 0}, "on_each_pair's_order": {"agree": 3, "disagree": 0}, "mean_difference": 0.0767, "mean_absolute_difference_as_percent_of_the_mean_size": 2.6, "mean_absolute_difference_in_changes_between_members_as_percent_of_their_mean_size": 8.4}, "r²SCAN-D4 against ωB97M-V": {"on_each_member's_sign": {"agree": 3, "disagree": 0}, "on_each_pair's_order": {"agree": 3, "disagree": 0}, "mean_difference": 0.127, "mean_absolute_difference_as_percent_of_the_mean_size": 4.6, "mean_absolute_difference_in_changes_between_members_as_percent_of_their_mean_size": 30.3}, "B2GP-PLYP-D3(BJ) against ωB97M-V": {"on_each_member's_sign": {"agree": 3, "disagree": 0}, "on_each_pair's_order": {"agree": 3, "disagree": 0}, "mean_difference": 0.217, "mean_absolute_difference_as_percent_of_the_mean_size": 7.4, "mean_absolute_difference_in_changes_between_members_as_percent_of_their_mean_size": 34.5}, "CCSD(T) against ωB97M-V": {"on_each_member's_sign": {"agree": 3, "disagree": 0}, "on_each_pair's_order": {"agree": 3, "disagree": 0}, "mean_difference": 0.0867, "mean_absolute_difference_as_percent_of_the_mean_size": 4.1, "mean_absolute_difference_in_changes_between_members_as_percent_of_their_mean_size": 27.7}}}, {"quantity": "the threshold at 0 K of dissociative ionisation, in eV", "methods_and_checks": ["A threshold is the least energy that an electron has to bring for the parts at rest, with no barrier or resonance calculated, and a negative one means that the step gives out energy. Single points in PySCF, in a triple-zeta basis with diffuse functions (quadruple zeta for CCSD(T)), on ωB97X-D3(BJ) structures, with a shared spin–orbit shift and, unless the value is vertical, zero-point energy. A member may never have been made. Each ion has the lowest form that any start reached. Other isomers weren't searched for, and may lie lower. The check that follows covers only the members that are marked as within it. On 16 measured thresholds of dissociative ionisation (of halomethanes, three hydrides and three carbonyls), ωB97M-V is off by a mean of 0.25 eV (2.1%), which passes the limit of 3% that was set beforehand, as do its trends."], "members": [{"member": "e⁻ + V(O)Me3 → V(O)Me2⁺ + CH3 + 2 e⁻", "ωB97M-V": 10.49, "PBE0-D3(BJ)": 10.48, "r²SCAN-D4": 10.48, "B2GP-PLYP-D3(BJ)": 10.42, "CCSD(T)": 10.46}, {"member": "e⁻ + Nb(O)Me3 → Nb(O)Me2⁺ + CH3 + 2 e⁻", "ωB97M-V": 10.46, "PBE0-D3(BJ)": 10.36, "r²SCAN-D4": 10.24, "B2GP-PLYP-D3(BJ)": 10.33, "CCSD(T)": 10.45}, {"member": "e⁻ + Ta(O)Me3 → Ta(O)Me2⁺ + CH3 + 2 e⁻", "ωB97M-V": 10.86, "PBE0-D3(BJ)": 10.69, "r²SCAN-D4": 10.59, "B2GP-PLYP-D3(BJ)": 10.67, "CCSD(T)": 10.75}], "agreement": {"margin": 0.05, "all methods": {"on_each_member's_sign": {"agree": 3, "disagree": 0}, "on_each_pair's_order": {"agree": 2, "disagree": 0, "too_close_to_tell": 1}}, "PBE0-D3(BJ) against ωB97M-V": {"on_each_member's_sign": {"agree": 3, "disagree": 0}, "on_each_pair's_order": {"agree": 2, "disagree": 0, "too_close_to_tell": 1}, "mean_difference": -0.0933, "mean_absolute_difference_as_percent_of_the_mean_size": 0.9, "mean_absolute_difference_in_changes_between_members_as_percent_of_their_mean_size": 40.0}, "r²SCAN-D4 against ωB97M-V": {"on_each_member's_sign": {"agree": 3, "disagree": 0}, "on_each_pair's_order": {"agree": 2, "disagree": 0, "too_close_to_tell": 1}, "mean_difference": -0.167, "mean_absolute_difference_as_percent_of_the_mean_size": 1.6, "mean_absolute_difference_in_changes_between_members_as_percent_of_their_mean_size": 65.0}, "B2GP-PLYP-D3(BJ) against ωB97M-V": {"on_each_member's_sign": {"agree": 3, "disagree": 0}, "on_each_pair's_order": {"agree": 2, "disagree": 0, "too_close_to_tell": 1}, "mean_difference": -0.13, "mean_absolute_difference_as_percent_of_the_mean_size": 1.2, "mean_absolute_difference_in_changes_between_members_as_percent_of_their_mean_size": 30.0}, "CCSD(T) against ωB97M-V": {"on_each_member's_sign": {"agree": 3, "disagree": 0}, "on_each_pair's_order": {"agree": 2, "disagree": 0, "too_close_to_tell": 1}, "mean_difference": -0.05, "mean_absolute_difference_as_percent_of_the_mean_size": 0.5, "mean_absolute_difference_in_changes_between_members_as_percent_of_their_mean_size": 25.0}}}, {"quantity": "the threshold at 0 K of dissociative attachment, with the electron on what remains, in eV", "methods_and_checks": ["A threshold is the least energy that an electron has to bring for the parts at rest, with no barrier or resonance calculated, and a negative one means that the step gives out energy. Single points in PySCF, in a triple-zeta basis with diffuse functions (quadruple zeta for CCSD(T)), on ωB97X-D3(BJ) structures, with a shared spin–orbit shift and, unless the value is vertical, zero-point energy. A member may never have been made. Each ion has the lowest form that any start reached. Other isomers weren't searched for, and may lie lower. Thresholds of attachment aren't checked against measurements."], "members": [{"member": "e⁻ + V(O)Me3 → V(O)Me2⁻ + CH3", "note": "ωB97M-V is 0.46 eV from CCSD(T) for this value, so the main value is unsure. CCSD(T) is unsure, since its triples move it by 0.82 eV for this value.", "ωB97M-V": 0.66, "PBE0-D3(BJ)": 0.77, "r²SCAN-D4": 1.17, "B2GP-PLYP-D3(BJ)": 1.37, "CCSD(T)": 1.12}, {"member": "e⁻ + Nb(O)Me3 → Nb(O)Me2⁻ + CH3", "note": "The methods disagree on the spin of Nb(O)Me2⁻: the singlet is lower in B2GP-PLYP-D3(BJ), by up to 0.05 eV. The relaxed Nb(O)Me2⁻ is taken as the triplet in every method.", "ωB97M-V": 2.05, "PBE0-D3(BJ)": 2.05, "r²SCAN-D4": 2.05, "B2GP-PLYP-D3(BJ)": 2.18, "CCSD(T)": 2.09}, {"member": "e⁻ + Ta(O)Me3 → Ta(O)Me2⁻ + CH3", "ωB97M-V": 2.46, "PBE0-D3(BJ)": 2.51, "r²SCAN-D4": 2.45, "B2GP-PLYP-D3(BJ)": 2.42, "CCSD(T)": 2.25}], "agreement": {"margin": 0.05, "all methods": {"on_each_member's_sign": {"agree": 3, "disagree": 0}, "on_each_pair's_order": {"agree": 3, "disagree": 0}}, "PBE0-D3(BJ) against ωB97M-V": {"on_each_member's_sign": {"agree": 3, "disagree": 0}, "on_each_pair's_order": {"agree": 3, "disagree": 0}, "mean_difference": 0.0533, "mean_absolute_difference_as_percent_of_the_mean_size": 3.1, "mean_absolute_difference_in_changes_between_members_as_percent_of_their_mean_size": 6.1}, "r²SCAN-D4 against ωB97M-V": {"on_each_member's_sign": {"agree": 3, "disagree": 0}, "on_each_pair's_order": {"agree": 3, "disagree": 0}, "mean_difference": 0.167, "mean_absolute_difference_as_percent_of_the_mean_size": 10.1, "mean_absolute_difference_in_changes_between_members_as_percent_of_their_mean_size": 28.9}, "B2GP-PLYP-D3(BJ) against ωB97M-V": {"on_each_member's_sign": {"agree": 3, "disagree": 0}, "on_each_pair's_order": {"agree": 3, "disagree": 0}, "mean_difference": 0.267, "mean_absolute_difference_as_percent_of_the_mean_size": 17.0, "mean_absolute_difference_in_changes_between_members_as_percent_of_their_mean_size": 41.7}, "CCSD(T) against ωB97M-V": {"on_each_member's_sign": {"agree": 3, "disagree": 0}, "on_each_pair's_order": {"agree": 3, "disagree": 0}, "mean_difference": 0.0967, "mean_absolute_difference_as_percent_of_the_mean_size": 13.7, "mean_absolute_difference_in_changes_between_members_as_percent_of_their_mean_size": 37.2}}}]}